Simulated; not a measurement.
{"series": "Capture at the (-1/-2) level of Al_Si in silicon, alone and with a neighbouring defect", "what_changes": "the neighbour", "about": "These values are gathered from the members' own records, and the series may have further members that aren't given here. A pair of members is compared in the methods that have both. The methods disagree on it if two put it in opposite orders, each by more than any stated margin, and it's otherwise too close to tell if one is within that margin. Signs are counted likewise. A percentage is null where the mean size is within the margin. Agreement between methods doesn't show that they're right.", "quantities": [{"quantity": "the level above the valence band, in eV", "methods_and_checks": ["DFT, in supercells of 120 to 224 sites, with the screened hybrid HSE06, r²SCAN with 1/ε∞ of exact exchange (DD-r²SCAN), the middle-range hybrid HISS and plain r²SCAN. Each has its own band edges and its own curves, along the line between the two charges' minima. A small v is a vacancy. HSE06's levels passed their lab check, missing 55 measured ones, mostly in Si, Ge and GaN, by 0.13 eV on average (10% of the gap), while HISS's and r²SCAN's failed it. HSE06's differences within a host missed by 0.14 eV, nearly their own mean size, its only three in oxides were about 0.4 eV too shallow, and no gate oxide or silicon nitride was checked."], "members": [{"member": "Al_Si–v_Si", "note": "Its own record has further notes. In Al_Si–v_Si(-2), Al has left its site.", "HSE06": 0.89, "DD-r²SCAN": 0.91}, {"member": "Al_Si–B_Si", "note": "Its own record has further notes.", "HSE06": 0.45, "DD-r²SCAN": 0.47, "HISS": 0.65}, {"member": "Al_Si–Al_Si", "note": "Its own record has further notes. It's outside the gap in r²SCAN.", "HSE06": 1.04, "DD-r²SCAN": 1.05, "HISS": 1.29, "r²SCAN": 0.83}, {"member": "Al_Si–Ga_Si", "note": "Its own record has further notes.", "HSE06": 0.96, "DD-r²SCAN": 0.94, "HISS": 1.18, "r²SCAN": 0.73}, {"member": "Al_Si–Au_Si", "note": "It's outside the gap in r²SCAN.", "HSE06": 1.0, "DD-r²SCAN": 1.01, "HISS": 1.19, "r²SCAN": 0.82}], "agreement": {"margin": 0.03, "all methods": {"on_each_member's_sign": {"agree": 5, "disagree": 0}, "on_each_pair's_order": {"agree": 7, "disagree": 0, "too_close_to_tell": 3}}, "DD-r²SCAN against HSE06": {"on_each_member's_sign": {"agree": 5, "disagree": 0}, "on_each_pair's_order": {"agree": 9, "disagree": 0, "too_close_to_tell": 1}, "mean_difference": 0.008, "mean_absolute_difference_as_percent_of_the_mean_size": 1.8, "mean_absolute_difference_in_changes_between_members_as_percent_of_their_mean_size": 7.0}, "HISS against HSE06": {"on_each_member's_sign": {"agree": 4, "disagree": 0}, "on_each_pair's_order": {"agree": 5, "disagree": 0, "too_close_to_tell": 1}, "mean_difference": 0.215, "mean_absolute_difference_as_percent_of_the_mean_size": 24.9, "mean_absolute_difference_in_changes_between_members_as_percent_of_their_mean_size": 11.0}, "r²SCAN against HSE06": {"on_each_member's_sign": {"agree": 3, "disagree": 0}, "on_each_pair's_order": {"disagree": 0, "too_close_to_tell": 1}, "mean_difference": -0.207, "mean_absolute_difference_as_percent_of_the_mean_size": 20.7, "mean_absolute_difference_in_changes_between_members_as_percent_of_their_mean_size": 62.5}}}, {"quantity": "the mean of the two charges' relaxation energies, in eV", "methods_and_checks": ["DFT, in supercells of 120 to 224 sites, with the screened hybrid HSE06, r²SCAN with 1/ε∞ of exact exchange (DD-r²SCAN), the middle-range hybrid HISS and plain r²SCAN. Each has its own band edges and its own curves, along the line between the two charges' minima. A small v is a vacancy. These missed their lab check: 20 in HSE06, mostly in GaN, were too large by 0.17 eV on average (53% of their mean), as an offset and not a factor, though changes within a host were good to 28%."], "members": [{"member": "Al_Si–v_Si", "note": "Its own record has further notes. In Al_Si–v_Si(-2), Al has left its site.", "HSE06": 0.09, "DD-r²SCAN": 0.1}, {"member": "Al_Si–B_Si", "note": "Its own record has further notes. HSE06's and DD-r²SCAN's rest on an extended curve.", "HSE06": 0.14, "DD-r²SCAN": 0.13, "HISS": 0.22}, {"member": "Al_Si–Al_Si", "note": "Its own record has further notes.", "HSE06": 0.19, "DD-r²SCAN": 0.19, "HISS": 0.22, "r²SCAN": 0.16}, {"member": "Al_Si–Ga_Si", "note": "Its own record has further notes.", "HSE06": 0.21, "DD-r²SCAN": 0.2, "HISS": 0.24, "r²SCAN": 0.17}, {"member": "Al_Si–Au_Si", "HSE06": 0.14, "DD-r²SCAN": 0.13, "HISS": 0.16, "r²SCAN": 0.1}], "agreement": {"margin": 0.03, "all methods": {"on_each_member's_sign": {"agree": 5, "disagree": 0}, "on_each_pair's_order": {"agree": 4, "disagree": 0, "too_close_to_tell": 6}}, "DD-r²SCAN against HSE06": {"on_each_member's_sign": {"agree": 5, "disagree": 0}, "on_each_pair's_order": {"agree": 6, "disagree": 0, "too_close_to_tell": 4}, "mean_difference": -0.004, "mean_absolute_difference_as_percent_of_the_mean_size": 5.2, "mean_absolute_difference_in_changes_between_members_as_percent_of_their_mean_size": 17.2}, "HISS against HSE06": {"on_each_member's_sign": {"agree": 4, "disagree": 0}, "on_each_pair's_order": {"disagree": 0, "too_close_to_tell": 4}, "mean_difference": 0.04, "mean_absolute_difference_as_percent_of_the_mean_size": 23.5, "mean_absolute_difference_in_changes_between_members_as_percent_of_their_mean_size": 69.2}, "r²SCAN against HSE06": {"on_each_member's_sign": {"agree": 3, "disagree": 0}, "on_each_pair's_order": {"disagree": 0, "too_close_to_tell": 1}, "mean_difference": -0.0367, "mean_absolute_difference_as_percent_of_the_mean_size": 20.4, "mean_absolute_difference_in_changes_between_members_as_percent_of_their_mean_size": 14.3}}}, {"quantity": "the classical barrier to capturing an electron, in eV, where the level is in the gap and the curves give one under 2.5", "methods_and_checks": ["DFT, in supercells of 120 to 224 sites, with the screened hybrid HSE06, r²SCAN with 1/ε∞ of exact exchange (DD-r²SCAN), the middle-range hybrid HISS and plain r²SCAN. Each has its own band edges and its own curves, along the line between the two charges' minima. A small v is a vacancy. These missed their lab check: half of 16 in HSE06 were 0.12 to 2.3 eV where the measured activation energy is under 0.09, so a high one doesn't show that the real capture is slow."], "members": [{"member": "Al_Si–v_Si", "note": "Its own record has further notes. In Al_Si–v_Si(-2), Al has left its site. HSE06's and DD-r²SCAN's rest on an extended curve.", "HSE06": 0.02, "DD-r²SCAN": 0.01}, {"member": "Al_Si–B_Si", "note": "Its own record has further notes."}, {"member": "Al_Si–Al_Si", "note": "Its own record has further notes.", "HSE06": 0.01, "DD-r²SCAN": 0.01, "HISS": 0.01}, {"member": "Al_Si–Ga_Si", "note": "Its own record has further notes.", "HSE06": 0.0, "DD-r²SCAN": 0.0, "HISS": 0.0, "r²SCAN": 0.02}, {"member": "Al_Si–Au_Si", "HSE06": 0.0, "DD-r²SCAN": 0.0, "HISS": 0.01}]}, {"quantity": "the classical barrier to capturing a hole, in eV, where the level is in the gap and the curves give one under 2.5", "methods_and_checks": ["DFT, in supercells of 120 to 224 sites, with the screened hybrid HSE06, r²SCAN with 1/ε∞ of exact exchange (DD-r²SCAN), the middle-range hybrid HISS and plain r²SCAN. Each has its own band edges and its own curves, along the line between the two charges' minima. A small v is a vacancy. These missed their lab check: half of 16 in HSE06 were 0.12 to 2.3 eV where the measured activation energy is under 0.09, so a high one doesn't show that the real capture is slow."], "members": [{"member": "Al_Si–v_Si", "note": "Its own record has further notes. In Al_Si–v_Si(-2), Al has left its site. HSE06's is not found, as the level stops moving."}, {"member": "Al_Si–B_Si", "note": "Its own record has further notes. HSE06's, DD-r²SCAN's and HISS's rest on an extended curve."}, {"member": "Al_Si–Al_Si", "note": "Its own record has further notes. HSE06's and DD-r²SCAN's rest on an extended curve."}, {"member": "Al_Si–Ga_Si", "note": "Its own record has further notes. HSE06's, DD-r²SCAN's, HISS's and r²SCAN's rest on an extended curve."}, {"member": "Al_Si–Au_Si", "note": "HSE06's, DD-r²SCAN's and HISS's rest on an extended curve."}]}]}